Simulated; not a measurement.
{"formula": "InP", "space_group": "F-43m", "property": "a first look at the phonon spectrum and its stability", "method": {"name": "harmonic phonons in a learned potential, starting from the crystal as relaxed in r²SCAN+rVV10", "program": "the learned potential PET-OMAD", "settings": {"potential": "PET-OMAD"}, "run_in": "PET-OMAD", "by_quantity": ["standard entropy: PET-OMAD, harmonic, on a structure that the potential relaxed and DFT didn't, at 298 K", "heat capacity: PET-OMAD, harmonic, at constant volume, on a structure that the potential relaxed and DFT didn't, at 298 K", "highest phonon at Γ without LO–TO splitting: PET-OMAD, harmonic, on a structure that the potential relaxed and DFT didn't"], "in_general": "The potential, and not DFT, relaxes the crystal. Force constants come from moving each atom in a supercell. A potential has no electric fields or spins, so the LO–TO splitting is missing. In PET-MAD, 14 of 217 non-magnetic crystals known at room temperature have imaginary modes, and nine in ten of the stable ones' entropies lie within 8% of measured ones (CRC Handbook; Robie and Hemingway, 1995). The potential gives the forces, and no DFT is run. Our own scripts relax the crystal, and find the force constants and frequencies at the calculated wavevectors. phonopy interpolates, and the scripts sum over its modes."}, "notes": ["Dispersion: every mode's frequency in cm⁻¹ along three lines from Γ, in the reciprocal axes of the conventional cell, up to the wave that doubles the primitive cell. A point with * is interpolated."], "values": {"has_no_imaginary_phonon_by_a_learned_potential": true, "lowest_optical_phonon_at_Γ_(negative_if_imaginary)_by_a_learned_potential_in_cm⁻¹": 295, "highest_phonon_at_Γ_without_the_LO_shift_by_a_learned_potential_in_cm⁻¹": 295, "lowest_phonon_among_the_waves_that_double_the_cell_(negative_if_imaginary)_by_a_learned_potential_in_cm⁻¹": 54, "most_imaginary_phonon_(negative_or_0_if_there_is_none)_by_a_learned_potential_in_cm⁻¹": 0, "top_of_the_phonon_spectrum_by_a_learned_potential_in_cm⁻¹": 339, "mean_phonon_frequency_by_a_learned_potential_in_cm⁻¹": 203, "ratio_of_the_lowest_phonon_gap's_upper_edge_to_its_lower_(1_if_there_is_no_gap)_by_a_learned_potential": 1.72, "zero-point_energy_by_a_learned_potential_in_meV_per_atom": 37.7, "vibrational_entropy_at_298_K_by_a_learned_potential_in_J/(K·mol_of_atoms)": 32.2, "harmonic_heat_capacity_at_298_K_by_a_learned_potential_in_J/(K·mol_of_atoms)": 22.6}, "structure": {"cell": {"a": 5.886}, "sites": [["In", "4a", 0, 0, 0], ["P", "4c", 0.25, 0.25, 0.25]], "relaxed_in": "r²SCAN+rVV10", "starting_structure": "a measured one from the Crystallography Open Database"}, "notes_on_the_results": {"notes": ["Harmonic phonons in the learned potential PET-OMAD, which learned PBEsol, from moving each atom in a supercell at least 20 Å across. The potential itself relaxed the crystal, to 25.42 Å³ per atom, and every value here is for that structure, which DFT didn't relax. The potential has no electric fields, so a polar insulator's LO–TO splitting is missing, and the top of its spectrum may be too low.", "Stability: no mode is imaginary at the wavevectors that were calculated, and the interpolation finds none between them, though it can miss a weak instability to a uniform strain.", "At Γ the optical modes are at 295 (×3) cm⁻¹. The whole spectrum's top is 339 cm⁻¹.", "On the zone's boundary, where a wave doubles the cell, the lowest mode at each point is 54 cm⁻¹ at L and 67 cm⁻¹ at X. The softest has 83% of its kinetic energy on In and 17% on P, and moves the atoms mostly across the wavevector. In moves furthest.", "Branches, with each element's share of their kinetic energy: 3 from 0 to 171 cm⁻¹ (89% In, 11% P); 3 from 295 to 339 cm⁻¹ (89% P, 11% In). The gap between them is 124 cm⁻¹ wide, and the frequency of its upper edge is 1.72 times that of its lower edge.", "The mean frequency is 203 cm⁻¹. By element it is 118 for In and 288 for P. At 298 K the root-mean-square displacement along one axis is 0.102 Å for In and 0.095 Å for P.", "The zero-point energy is 37.7 meV per atom, and the vibrational free energy, with it, is −15 meV per atom at 298 K, −144 at 600 K and −374 at 1000 K. At 298 K the entropy is 32.2 and the heat capacity at constant volume 22.6 J/(K·mol of atoms), which is 91% of 3R. These leave out anharmonicity, thermal expansion and any part of the electrons or spins.", "Along (ζ, 0, 0), ζ = 0: 0 (×3), 295 (×3); ζ = 1/4*: 42 (×2), 59, 300 (×2), 314; ζ = 1/2: 59 (×2), 117, 304 (×2), 325; ζ = 3/4*: 65 (×2), 156, 311 (×2), 324; ζ = 1: 67 (×2), 171, 313 (×2), 324.", "Along (ζ, ζ, 0), ζ = 0: as above; ζ = 1/4: 38, 54, 88, 296, 300, 330; ζ = 1/2: 62, 85, 136, 302, 304, 336; ζ = 3/4: 67, 88, 157, 304, 310, 337; ζ = 1: 67 (×2), 171, 313 (×2), 324.", "Along (ζ, ζ, ζ), ζ = 0: as above; ζ = 1/8*: 30 (×2), 59, 297 (×2), 316; ζ = 1/4*: 46 (×2), 109, 300 (×2), 330; ζ = 3/8*: 52 (×2), 148, 302 (×2), 327; ζ = 1/2: 54 (×2), 160, 302 (×2), 330."]}, "run_times": {"this_calculation": ["The learned potential PET-OMAD, relaxation, and finite-displacement phonons in a supercell (256 atoms, 12 displacements): 23 s on 4 vCPUs (AMD EPYC).", "phonopy, phonon spectrum and thermal properties from given force constants (2 atoms): 1 s on 4 vCPUs (AMD EPYC).", "phonopy, phonon dispersion from given force constants (2 atoms): 1 s on 4 vCPUs (AMD EPYC).", "Together these used 1.7 vCPU-minutes."]}}